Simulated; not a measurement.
{"material": "amorphous B₁O₀.₆N₀.₆ on GaN", "family": "amorphous insulators on GaN and silicon carbide", "design": {"channel": "GaN", "host": "B", "guest": null, "share": 0.2, "nitrogen": 0.5}, "what": "one cell of amorphous B₁O₀.₆N₀.₆", "formula": "B65N39O39", "method": "Quenched from the melt with the learned potential PET-MAD, which also gave the vibrations, and relaxed with its cell in r²SCAN (our DFT code). The gap with vibrations is from one snapshot, so its difference from the gap at rest is noisy. A gap is at Γ. It passes over one filled level for every 20 anions, and up to as many empty ones that are spread over fewer than ten atoms. The optical permittivity is from r²SCAN in VASP.", "check_against_measurements": {"summary": "Barriers for holes were compared with 18 photoemission values from three groups, mostly of simple oxides on GaN. A change of insulator within one group's values was 0.63 eV off, against 1.03 eV for predicting no change, but among the metal oxides alone it was hardly better than predicting no change. Barriers for electrons failed the same check (1.6 eV off, no better than no change), and oxynitrides, the interface's own dipole and the other properties are unchecked.", "properties": {"barrier for holes": {"bar": "missed, with an error in a change of 0.63 eV, where 0.5 was allowed and predicting no change gives 1.03", "least_change_taken_as_resolved": "0.65 eV"}}, "failed": {"barrier for electrons": "an error in a change of 1.63 eV, against a bar of 0.50 and 1.60 for predicting no change"}}, "known_limit": "Against 12 measured cases on GaN and SiC, ten of this method's conduction edges were within about 0.8 eV, as often high as low. MgO's was about 3 eV too low, and that of an oxide of Al and Ti 1.5 eV too high. So a change in the barrier for electrons between insulators was no better than predicting none.", "caveats": ["By our own rule, a cell is partly crystallised if its cations' strongest Bragg peak is over half a perfect crystal's. Glassy ones have 0.15 to 0.4 of it, and some lie between.", "The hybrid's gaps of these glasses can miss those of real films by about 2 eV either way. Silica's is 9.9 eV against a measured 8.9 (Afanas'ev and Stesmans, 2000), and MgO's barriers on GaN are 2.3 eV for holes and 0.1 for electrons, against a measured 1.2 and 2.8 (Supardan and colleagues, 2019)."], "quench_ps": 14.4, "partly_crystallised": false, "density_g_cm3": 1.732, "optical_permittivity_zz": 2.532, "gap_ev": {"r2scan": 4.735, "hse06": 5.661, "dielectric_dependent_pbe0": 7.472, "dielectric_dependent_pbe0_with_vibrations": 6.72}, "cations": {"B": {"anions_around": 2.908, "median_bond_angstrom": 1.416}}, "largest_force_left_ev_angstrom": 0.028, "structure_from_learned_potential": {"lattice_angstrom": [[12.183, 0.0, 0.0], [0.0, 12.183, 0.0], [0.0, 0.0, 12.183]], "sites_fractional": [["N", 0.933, 0.9821, 0.5324], ["N", 0.3006, 0.5122, 0.8967], ["B", 0.1603, 0.3195, 0.4823], ["B", 0.0752, 0.9142, 0.0691], ["N", 0.4673, 0.0761, 0.3683], ["O", 0.3975, 0.022, 0.0512], ["B", 0.4049, 0.5541, 0.85], ["B", 0.1079, 0.5926, 0.4043], ["O", 0.1531, 0.018, 0.7801], ["B", 0.6617, 0.0494, 0.6716], ["O", 0.8285, 0.3829, 0.9546], ["O", 0.4654, 0.1815, 0.1334], ["O", 0.3463, 0.5916, 0.4457], ["B", 0.8272, 0.2708, 0.9286], ["O", 0.913, 0.7352, 0.6562], ["B", 0.3884, 0.0088, 0.3613], ["B", 0.1787, 0.088, 0.1025], ["B", 0.4657, 0.9895, 0.9676], ["B", 0.3787, 0.1209, 0.1008], ["N", 0.1679, 0.8184, 0.3345], ["O", 0.3444, 0.7764, 0.2198], ["B", 0.0145, 0.7776, 0.9353], ["B", 0.8399, 0.9858, 0.6091], ["N", 0.3474, 0.463, 0.304], ["O", 0.7894, 0.5294, 0.1115], ["N", 0.6044, 0.3429, 0.7823], ["B", 0.7748, 0.9561, 0.8021], ["O", 0.5196, 0.5179, 0.3851], ["B", 0.5816, 0.4416, 0.1321], ["O", 0.1538, 0.8344, 0.0971], ["B", 0.9758, 0.2502, 0.4351], ["O", 0.8195, 0.9562, 0.9059], ["O", 0.9197, 0.1555, 0.4415], ["B", 0.5946, 0.5002, 0.4666], ["O", 0.548, 0.2452, 0.2967], ["B", 0.8191, 0.4704, 0.8872], ["N", 0.7433, 0.0592, 0.5893], ["B", 0.2769, 0.833, 0.2895], ["N", 0.2541, 0.3261, 0.9848], ["B", 0.4085, 0.5257, 0.3811], ["B", 0.7014, 0.5511, 0.6288], ["B", 0.8616, 0.4832, 0.6809], ["B", 0.7815, 0.4231, 0.1477], ["B", 0.2964, 0.2751, 0.8671], ["B", 0.7201, 0.3667, 0.5481], ["N", 0.6233, 0.5843, 0.5449], ["N", 0.9424, 0.8047, 0.8437], ["O", 0.5564, 0.0986, 0.6854], ["B", 0.1887, 0.9179, 0.3965], ["O", 0.9762, 0.8049, 0.3647], ["N", 0.4757, 0.054, 0.8699], ["B", 0.3279, 0.8274, 0.8108], ["B", 0.2725, 0.4321, 0.9651], ["B", 0.9063, 0.8186, 0.7321], ["B", 0.5151, 0.3056, 0.8277], ["N", 0.3021, 0.9365, 0.3519], ["N", 0.2719, 0.3538, 0.1839], ["B", 0.908, 0.8922, 0.9205], ["B", 0.612, 0.8695, 0.043], ["N", 0.8694, 0.349, 0.1686], ["N", 0.5928, 0.5443, 0.0689], ["B", 0.8783, 0.0616, 0.2312], ["O", 0.0898, 0.6605, 0.6625], ["B", 0.3606, 0.6739, 0.5182], ["O", 0.4942, 0.5915, 0.9], ["B", 0.1614, 0.7336, 0.0497], ["B", 0.9239, 0.0446, 0.4303], ["N", 0.7524, 0.564, 0.923], ["N", 0.9106, 0.9949, 0.3262], ["O", 0.1395, 0.563, 0.5023], ["O", 0.1276, 0.9715, 0.4719], ["N", 0.6679, 0.9944, 0.7773], ["B", 0.5013, 0.2662, 0.199], ["O", 0.6401, 0.3977, 0.4741], ["B", 0.1647, 0.6416, 0.584], ["N", 0.0757, 0.6347, 0.3131], ["B", 0.5073, 0.6095, 0.0157], ["B", 0.3415, 0.7108, 0.1282], ["N", 0.8417, 0.9183, 0.7083], ["N", 0.2629, 0.3477, 0.7681], ["N", 0.5977, 0.7693, 0.6471], ["B", 0.713, 0.1578, 0.5196], ["N", 0.7182, 0.6223, 0.7203], ["B", 0.9096, 0.8758, 0.3091], ["O", 0.0624, 0.2705, 0.503], ["N", 0.2655, 0.1601, 0.1104], ["N", 0.4829, 0.3817, 0.1584], ["B", 0.4368, 0.7932, 0.9846], ["N", 0.2643, 0.7043, 0.5838], ["N", 0.0971, 0.0236, 0.0974], ["N", 0.2203, 0.8325, 0.7583], ["O", 0.6749, 0.3835, 0.1579], ["O", 0.9429, 0.3263, 0.3595], ["O", 0.1874, 0.3452, 0.3756], ["N", 0.3935, 0.8085, 0.7131], ["O", 0.3457, 0.8075, 0.9185], ["O", 0.2469, 0.6676, 0.0839], ["B", 0.2844, 0.7802, 0.671], ["N", 0.4612, 0.7292, 0.5361], ["B", 0.5627, 0.0467, 0.7893], ["N", 0.5154, 0.8796, 0.9841], ["B", 0.397, 0.1454, 0.862], ["B", 0.7857, 0.9011, 0.1607], ["B", 0.378, 0.4092, 0.203], ["O", 0.6436, 0.1466, 0.4338], ["N", 0.2795, 0.1533, 0.8548], ["O", 0.0928, 0.702, 0.964], ["O", 0.8433, 0.833, 0.2306], ["B", 0.5707, 0.688, 0.5597], ["O", 0.8169, 0.0096, 0.1527], ["N", 0.8997, 0.1757, 0.2159], ["O", 0.8597, 0.2039, 0.014], ["O", 0.1834, 0.1848, 0.6839], ["N", 0.7641, 0.4509, 0.6189], ["B", 0.0705, 0.751, 0.3329], ["B", 0.6619, 0.7263, 0.7316], ["N", 0.6962, 0.8616, 0.101], ["B", 0.3048, 0.4538, 0.7839], ["O", 0.675, 0.7428, 0.8451], ["B", 0.9041, 0.2863, 0.2628], ["O", 0.8749, 0.4689, 0.7902], ["B", 0.2563, 0.386, 0.2997], ["B", 0.9783, 0.6453, 0.6518], ["B", 0.6971, 0.2839, 0.7988], ["N", 0.4247, 0.2616, 0.8729], ["N", 0.9865, 0.8712, 0.0064], ["N", 0.4423, 0.6979, 0.0603], ["B", 0.5522, 0.154, 0.3671], ["B", 0.7105, 0.5548, 0.0357], ["B", 0.7204, 0.6358, 0.8386], ["N", 0.785, 0.2313, 0.8284], ["B", 0.1482, 0.9191, 0.7279], ["B", 0.2034, 0.1165, 0.7724], ["B", 0.8722, 0.2384, 0.1181], ["O", 0.0762, 0.9004, 0.6445], ["B", 0.2571, 0.2795, 0.096], ["B", 0.0438, 0.9498, 0.55], ["O", 0.9398, 0.5436, 0.627], ["B", 0.4806, 0.7849, 0.6414], ["B", 0.2237, 0.2899, 0.6717], ["O", 0.7496, 0.2584, 0.5572], ["O", 0.3875, 0.521, 0.7407], ["O", 0.2287, 0.3382, 0.57]]}, "structure_after_r2scan": {"lattice_angstrom": [[12.312, 0.16, 0.358], [0.16, 12.14, 0.055], [0.358, 0.055, 12.026]], "sites_fractional": [["N", 0.941, 0.9923, 0.5395], ["N", 0.3148, 0.5172, 0.8804], ["B", 0.1595, 0.3448, 0.4792], ["B", 0.0701, 0.9263, 0.0674], ["N", 0.4702, 0.0732, 0.3709], ["O", 0.3896, 0.0286, 0.0606], ["B", 0.4237, 0.5516, 0.8386], ["B", 0.1091, 0.6016, 0.408], ["O", 0.1592, 0.0257, 0.7674], ["B", 0.6541, 0.0301, 0.6656], ["O", 0.8184, 0.3756, 0.9521], ["O", 0.4504, 0.1859, 0.1435], ["O", 0.3492, 0.558, 0.4703], ["B", 0.8421, 0.2635, 0.9327], ["O", 0.9118, 0.7332, 0.6649], ["B", 0.392, 0.0083, 0.3613], ["B", 0.1723, 0.1026, 0.0954], ["B", 0.4563, 0.9873, 0.9756], ["B", 0.3677, 0.1294, 0.1074], ["N", 0.1658, 0.8327, 0.3377], ["O", 0.3393, 0.7783, 0.2153], ["B", 0.0124, 0.7864, 0.9406], ["B", 0.8422, 0.9849, 0.6119], ["N", 0.3494, 0.4777, 0.2932], ["O", 0.7893, 0.5367, 0.0982], ["N", 0.6251, 0.2787, 0.7811], ["B", 0.7693, 0.9552, 0.808], ["O", 0.5199, 0.4998, 0.3795], ["B", 0.5868, 0.4454, 0.1388], ["O", 0.1455, 0.8433, 0.0984], ["B", 0.9837, 0.2688, 0.4397], ["O", 0.808, 0.9565, 0.9135], ["O", 0.9774, 0.159, 0.4371], ["B", 0.5947, 0.4855, 0.459], ["O", 0.5596, 0.2351, 0.2889], ["B", 0.8117, 0.4584, 0.8762], ["N", 0.7413, 0.0483, 0.5855], ["B", 0.275, 0.8401, 0.2885], ["N", 0.2533, 0.3364, 0.9742], ["B", 0.4102, 0.5132, 0.3829], ["B", 0.7038, 0.542, 0.6109], ["B", 0.8594, 0.4731, 0.6667], ["B", 0.7844, 0.4355, 0.15], ["B", 0.303, 0.2786, 0.8561], ["B", 0.7254, 0.3549, 0.5372], ["N", 0.6239, 0.5727, 0.5311], ["N", 0.9389, 0.8073, 0.852], ["O", 0.5426, 0.0633, 0.6736], ["B", 0.192, 0.9279, 0.401], ["O", 0.971, 0.8155, 0.3612], ["N", 0.464, 0.0412, 0.8695], ["B", 0.3246, 0.8265, 0.8169], ["B", 0.2755, 0.4418, 0.9522], ["B", 0.9064, 0.8188, 0.7397], ["B", 0.5284, 0.2725, 0.828], ["N", 0.3048, 0.9405, 0.3502], ["N", 0.278, 0.3713, 0.172], ["B", 0.9017, 0.8985, 0.9265], ["B", 0.5963, 0.8769, 0.0683], ["N", 0.8738, 0.3634, 0.1747], ["N", 0.5932, 0.5437, 0.0663], ["B", 0.8632, 0.0754, 0.2472], ["O", 0.0824, 0.6466, 0.6784], ["B", 0.358, 0.6495, 0.5312], ["O", 0.5064, 0.5876, 0.8927], ["B", 0.1551, 0.741, 0.0535], ["B", 0.9411, 0.0549, 0.4341], ["N", 0.747, 0.557, 0.9078], ["N", 0.9033, 0.0068, 0.3366], ["O", 0.1349, 0.5661, 0.5059], ["O", 0.1361, 0.9818, 0.484], ["N", 0.6629, 0.9891, 0.7793], ["B", 0.5037, 0.2635, 0.1992], ["O", 0.642, 0.3831, 0.4693], ["B", 0.1592, 0.6326, 0.5957], ["N", 0.0818, 0.6495, 0.3183], ["B", 0.508, 0.6051, 0.0103], ["B", 0.3332, 0.7086, 0.1271], ["N", 0.842, 0.9184, 0.7136], ["N", 0.2828, 0.3516, 0.7535], ["N", 0.5914, 0.759, 0.6339], ["B", 0.713, 0.1469, 0.5152], ["N", 0.717, 0.6138, 0.7023], ["B", 0.8989, 0.8884, 0.318], ["O", 0.0567, 0.3142, 0.5073], ["N", 0.2562, 0.1746, 0.1092], ["N", 0.4914, 0.3796, 0.1583], ["B", 0.434, 0.7934, 0.987], ["N", 0.2612, 0.6859, 0.5996], ["N", 0.0961, 0.035, 0.0914], ["N", 0.2192, 0.8336, 0.7656], ["O", 0.6807, 0.3967, 0.1733], ["O", 0.9227, 0.3366, 0.3745], ["O", 0.1855, 0.3661, 0.3675], ["N", 0.3892, 0.7846, 0.7211], ["O", 0.3451, 0.8218, 0.9255], ["O", 0.2384, 0.672, 0.087], ["B", 0.2801, 0.764, 0.684], ["N", 0.4543, 0.7103, 0.5362], ["B", 0.5516, 0.028, 0.7853], ["N", 0.5091, 0.8789, 0.9992], ["B", 0.3911, 0.1383, 0.8605], ["B", 0.7639, 0.9199, 0.1854], ["B", 0.3838, 0.416, 0.1939], ["O", 0.642, 0.1386, 0.4345], ["N", 0.2783, 0.1586, 0.8462], ["O", 0.0898, 0.7097, 0.9696], ["O", 0.824, 0.8493, 0.25], ["B", 0.566, 0.6746, 0.5507], ["O", 0.7938, 0.0286, 0.1766], ["N", 0.8878, 0.1884, 0.23], ["O", 0.8775, 0.2085, 0.0247], ["O", 0.191, 0.1963, 0.6754], ["N", 0.769, 0.4416, 0.6005], ["B", 0.0703, 0.7657, 0.3347], ["B", 0.6593, 0.7185, 0.7155], ["N", 0.6746, 0.8831, 0.13], ["B", 0.3307, 0.4538, 0.7684], ["O", 0.6744, 0.738, 0.8285], ["B", 0.8929, 0.299, 0.2745], ["O", 0.8664, 0.447, 0.7757], ["B", 0.2567, 0.406, 0.2891], ["B", 0.9733, 0.6394, 0.6576], ["B", 0.7265, 0.2433, 0.8003], ["N", 0.428, 0.2518, 0.8719], ["N", 0.9834, 0.8855, 0.0076], ["N", 0.4344, 0.6903, 0.0537], ["B", 0.5567, 0.1472, 0.365], ["B", 0.7085, 0.5541, 0.0257], ["B", 0.7187, 0.6289, 0.8217], ["N", 0.8211, 0.2117, 0.8325], ["B", 0.1497, 0.9213, 0.7301], ["B", 0.2076, 0.1243, 0.763], ["B", 0.8756, 0.2501, 0.1282], ["O", 0.0756, 0.8989, 0.6532], ["B", 0.256, 0.2939, 0.0878], ["B", 0.0487, 0.9574, 0.5606], ["O", 0.9348, 0.5434, 0.6205], ["B", 0.4741, 0.7674, 0.6399], ["B", 0.2351, 0.2989, 0.6611], ["O", 0.7575, 0.2453, 0.5452], ["O", 0.4219, 0.5114, 0.7287], ["O", 0.2341, 0.3506, 0.5589]]}, "run_times": ["r²SCAN and HSE06 on the channel's crystal in our DFT code (4 atoms): 11 s on 16 vCPUs (Intel Xeon).", "melt, quench and vibrations of the glass with PET-MAD, 6 runs (143 atoms): 3,389 to 4,560 s each on 4 vCPUs (AMD EPYC).", "r²SCAN relaxation of the glass in our DFT code, 6 runs (143 atoms): 222 to 706 s each on 16 vCPUs (AMD EPYC).", "levels of the glass in our DFT code, once with HSE06 and twice with dielectric-dependent PBE0, 6 runs (143 atoms): 237 to 457 s each on 16 vCPUs (AMD EPYC, Intel Xeon).", "melt and quench of the insulator on the channel with PET-MAD, 10 runs (327 atoms): 927 to 4,980 s each on 16 vCPUs (AMD EPYC, Intel Xeon).", "r²SCAN relaxation of the stack in our DFT code, 10 runs (417 atoms): 541 to 2,283 s each on 16 vCPUs (AMD EPYC, Intel Xeon)."]}